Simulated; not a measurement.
{"formula": "Ba3TeSe2", "space_group": "Immm", "property": "effective masses", "method": {"name": "r²SCAN+rVV10 without spin–orbit coupling or phonons, as the bare bands' conductivity masses, averaged over each edge's carriers at 300 K", "program": "The DFT code and BoltzTraP2 26.3.1", "known_error": "In our tests against HSE06 with spin–orbit coupling, r²SCAN's mean masses were 8% off for the electrons of 12 semiconductors and 13% off for the holes of nine, which were mostly too light."}, "notes": ["A carrier's mass is the harmonic mean over directions.", "The distance to the next band is the least at one k-point, among the states within 0.1 eV of the edge.", "Spin–orbit coupling on its heavy atoms can change the masses markedly.", "Coordinates of k are in the reciprocal axes of the conventional cell.", "The remaining notes are on the crystal's structure and ground state.", "The gap in r²SCAN+rVV10 is typically 20 to 30% too narrow, by our tests.", "With spin–orbit coupling a gap in r²SCAN+rVV10 is usually too narrow, so it needn't be nearer the real one than the gap without."], "caution": "The crystal's structure or ground state is in some doubt; see the notes after the results.", "structure": {"cell": {"a": 4.757, "b": 6.769, "c": 14.317}, "sites": [["Ba", "2a", 0, 0, 0], ["Ba", "4i", 0, 0, 0.3236], ["Te", "2d", 0.5, 0, 0.5], ["Se", "4j", 0.5, 0, 0.1652]], "relaxed_in": "r²SCAN+rVV10", "starting_structure": "a calculated one from the Alexandria database"}, "values": {"electron_mass_mₑ": 0.41, "electron_masses_by_direction_mₑ": {"along b": 0.36, "along a": 0.44, "along c": 0.46}, "electron_density_of_states_mass_mₑ": 0.91, "effective_density_of_conduction_states_at_300_K_per_cm3": 2.2e+19, "conduction_bottom_at": "zone-boundary point k = (0.5, 0, 0.5)", "distance_to_the_next_conduction_band_eV": 0.43, "hole_mass_mₑ": 0.75, "hole_masses_by_direction_mₑ": {"along a": 0.5, "along c": 0.88, "along b": 1.1}, "hole_density_of_states_mass_mₑ": 0.9, "effective_density_of_valence_states_at_300_K_per_cm3": 2.1e+19, "valence_top_at": "Γ", "distance_to_the_next_valence_band_eV": 0.0}, "ground_state": {"method": "r²SCAN+rVV10", "program": "dft", "energy_above_hull_meV_per_atom": 18, "magnetic_order": "none"}, "notes_on_the_results": {"notes": ["The remaining notes are on the crystal's structure and ground state.", "Another structure of this formula, one from OQMD in space group P-3m1, lies 7 meV per atom below the crystal."]}, "run_times": {"this_property": ["r²SCAN+rVV10 single point with band energies (6 atoms, 48 k-points, bands at 48 k-points): 12 s on 4 vCPUs (AMD EPYC).", "r²SCAN+rVV10 single point with band energies, 5 runs (6 atoms, 48 k-points): from 10 s to 15 s (both of those: bands at 320 k-points) on 16 vCPUs (AMD EPYC), summing to 58 s.", "BoltzTraP2, band interpolation and Boltzmann transport (6 atoms, 5 bands, 741 irreducible k-points): 20 s on 4 vCPUs (AMD EPYC).", "Together these used 18 vCPU-minutes."]}}